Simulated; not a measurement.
{"title": "Selective deposition: a molecule's loss from a full layer of Hhfac [hexafluoroacetylacetone (enol)] on amorphous Al₂O₃ with 7.2 OH per nm², by H₂ [hydrogen]", "notation": "A star marks what is bound to the surface. Where an atom or a bond is called the face's, it may be the layer's.", "scope": "Only a few sorts of loss were searched, and “the by-product” is whatever leaves the layer. No other isomer of what leaves was searched.", "series": [{"series": "Selective deposition: a molecule's loss from a layer of Hhfac [hexafluoroacetylacetone (enol)] on each surface, by H₂ [hydrogen]", "what_changes": "the surface"}, {"series": "Selective deposition: a molecule's loss from a layer of each inhibitor on amorphous Al₂O₃ with 7.2 OH per nm², by H₂ [hydrogen]", "what_changes": "the inhibitor"}, {"series": "Selective deposition: a molecule's loss from a layer of Hhfac [hexafluoroacetylacetone (enol)] on amorphous Al₂O₃ with 7.2 OH per nm², by each co-reactant", "what_changes": "the co-reactant"}], "method": {"slab": "The slab was cut from a glass that the learned potential PET-MAD-S 1.6 quenched from the melt, and that r²SCAN+rVV10 relaxed to zero stress. Its lower part is held, and carries three split water molecules. That potential placed the water, and annealed the slab, and r²SCAN+rVV10 then chose among several forms. It carries a layer of C₅HO₂F₆ from Hhfac, held by O–Al bonds, in place of some of the face's OH (Hhfac + OH* → C₅HO₂F₆* + H₂O), with 3 in the cell, or 2.7 per nm². Learned potentials proposed that packing, and it's full by our own criterion. For each sort of loss up to three molecules were tried, from the half that the potential finds better held (or the nearest pairs, for a disulfide), and the easiest is given. A weaker one may go sooner, and the last ones later. For this record DFT relaxed all but the 52 held atoms of the slab's 147 (Al₃₆C₁₅H₁₄O₆₄F₁₈), in a periodic cell of 10.36 by 10.70 Å at 90° (1.11 nm²) that is 30 Å high.", "dft": "Plane-wave PAW DFT, with a cutoff of 570 eV (around which the plane waves fade out), the Γ point alone, Gaussian smearing of 0.01 eV and a dipole correction. Each gas is one molecule in a box, at the same cutoff. Structures were converged on r²SCAN+rVV10's own forces, to 0.03 eV/Å unless a doubt says otherwise, by our optimiser, in which a learned potential only chooses the next point. Each energy is then a single point with a search for lower electronic states, magnetic ones included. The values in HSE06-D3(BJ), optB88-vdW, rev-vdW-DF2 and ωB97M-V are such single points on r²SCAN+rVV10's structures, and not those methods' own minima or saddles.", "search_for_poses": "The bound state is the lowest unreacted one that the searches for reactions met, so only places near the reacting sites were tried.", "search_for_reactions": "The sorts of reaction were chosen by rule, from the molecule's groups and the face's sites. Each was searched with the potential PET-MAD (PET-MAD-S 1.6, learned from r²SCAN without spin), with D3(BJ) added, from many docked starts at a few sites of each kind, by climbing from half-made bonds and by driving them. DFT followed the likeliest paths of the likeliest sorts, going by their tops and by how firmly their products are held. A product is its own path's, and a lower one may lie at another site. A saddle has a negative curvature in DFT, and was followed down on both sides. No barrier was searched for between the gas, the bound state and a path's own start. A lower path, or another reaction altogether, may exist.", "warnings": "The optimiser's points go through the program's interface for dynamics, which can warn of a trajectory's energy whenever the search jumps to an unrelated structure. A real change of electronic state at a given structure shows against its single point, and is then listed as a doubt.", "states": "All of these are r²SCAN+rVV10's, unless a key names another method. An atom's number is its place in the cell, and a bonded neighbour is any atom within about 1.3 times the sum of the covalent radii, which at a saddle can be a mere contact. Energies count from the surface before the step, with any arriving gas far away. An imaginary wavenumber is from DFT's curvature along a direction that the optimiser's model gave, so its size is a lower limit. A slab's gap and edges are those of the whole thin slab at its k-points, surface states and underside included, so they aren't the material's own. Where a molecule has no bound empty level, its LUMO is a state of its box. The dipole is the whole cell's, and is positive where its positive end is on top. Lists of vibrations hold the other atoms still, and so can give a smaller imaginary one. Positions are those of the molecule and the atoms that hold it, with the vacuum along +z."}, "known_errors": ["This method's transition states missed our check against measurements: r²SCAN+rVV10 put 18 of 19, mostly of small molecules on silicon and metals, lower against the gas than experiments do, and was off by 0.38 eV on average (76% of their mean size, or 3.7 decades in a rate at 250 °C), and rev-vdW-DF2 by 0.30 eV (59%). A second check judged r²SCAN+rVV10's mean errors by pass marks that we fixed beforehand. Its measurements are mostly of small molecules, and its desorptions mostly of weakly bound ones, near 200 K. The 55 free-energy barriers to desorption from metals were 22% off, mostly too high, which passes, but is no better than guessing one value for all (rev-vdW-DF2 was 30% off, mostly too low, and misses). Without Au and Ag r²SCAN+rVV10's error is 32%, which would miss. The 31 on bare oxides and graphite were 18% off, which passes (rev-vdW-DF2 was 29% off, and misses). The 20 prefactors of desorption were 1.5 decades off, mostly too high, which only just passes, but is no better than guessing one value for all. The 16 free-energy barriers to a first reaction on metals were 26% off, mostly too low, which misses (rev-vdW-DF2 was 26% off, mostly too low, and misses). The 14 free-energy barriers to a layer's decomposition on metals were 51% off, mostly too high, which misses, and is no better than guessing one value for all (rev-vdW-DF2 was 50% off, and misses). The worst was four times too high, in a perfect layer that left its fragments no free site, and 3 more layers gave no value. The 10 chances that a precursor reacts at a collision were 4.2 decades off, too high in 8, which misses, and is no better than guessing one value for all (rev-vdW-DF2 was 4.0 decades off, too high in 8, and misses). About half of those references are our estimates from the dose that saturates a face, whereas the calculation is for its best site. The 12 chances that H₂ or CH₄ reacts at a collision with a metal were 1.6 decades off, too high in 12, which passes (rev-vdW-DF2 was 1.0 decades off, too high in 10, and passes). The 43 full layers' densities were 27% off, which misses. On metals the outcome was right for 42 of 43 molecules that react on heating, and 18 of 27 that leave whole, which misses. Another 5 of its slowest cases hadn't ended. No rate was checked for a precursor of Mo, Ru or Hf, on a native oxide, or for any precursor on a layer.", "Outside the rates, energies are electronic ones, extrapolated to no smearing, with no zero-point, thermal or entropy terms and no spin–orbit coupling. They hold for this slab and coverage, and the slab's size wasn't varied for this case.", "The layer is one small, perfect patch, and its neighbours' rearranging adds noise to every energy. A molecule beside a gap, a step or an earlier loss may go much sooner. One that has made further bonds to the face or to its neighbours, which this layer leaves out, may go much later.", "These are calculated steps on ideal slabs, and no forecast of whether or where a film grows, even where the methods agree. A rule that we built on such steps called 22 of 50 published cases of selective deposition rightly (44%), where always saying “no selectivity” gets 25.", "The Al₂O₃ slab isn't in its lowest form. The values here count from the slab as it was prepared, unless they say otherwise."], "doubts": ["This is one patch of 1.1 nm² of one glass, whose sites differ from each other and from other patches'.", "Some of these results are doubtful; see the notes after them."], "reactions": [{"sort": "the group's replacement by the co-reactant", "equation": "C₅HF₆O₂* + H₂ → Hhfac + H*", "reacting_bonds": {"where_the_path's_search_began": "at an Al atom bonded to five O, for the second molecule that was tried", "bonds_to_form": ["H149–O106", "H148–Al75"], "bonds_to_break": ["H148–H149"], "bonds_free_to_break_or_stay": ["O106–Al75"]}, "outcome": "One saddle was found on the path.", "values": [{"quantity": "energy of the highest saddle, from the reactants apart", "eV": {"r²SCAN+rVV10": 1.7, "HSE06-D3(BJ)": 1.59, "optB88-vdW": 1.72, "rev-vdW-DF2": 1.66, "ωB97M-V": 1.81}, "agreement": "The slab's 5 methods with dispersion agree on the sign, and span 0.22 eV, or 13% of r²SCAN+rVV10's value."}, {"quantity": "largest rise to a saddle on the path itself", "definition": "The energy of the saddle less that of the adsorbed complex. The path itself starts 0.09 eV above the latter, and no barrier between those two was calculated.", "eV": {"r²SCAN+rVV10": 1.59, "HSE06-D3(BJ)": 1.43, "optB88-vdW": 1.62, "rev-vdW-DF2": 1.52, "ωB97M-V": 1.71}, "agreement": "The slab's 5 methods with dispersion span 0.28 eV, or 18% of r²SCAN+rVV10's value."}, {"quantity": "reaction energy with all the products on the surface, from the reactants apart", "eV": {"r²SCAN+rVV10": 1.68, "HSE06-D3(BJ)": 1.51, "optB88-vdW": 1.69, "rev-vdW-DF2": 1.61, "ωB97M-V": 1.75}, "agreement": "The slab's 5 methods with dispersion agree on the sign, and span 0.24 eV, or 14% of r²SCAN+rVV10's value."}, {"quantity": "reaction energy with the by-product in the gas, from the reactants apart", "eV": {"r²SCAN+rVV10": 2.34, "HSE06-D3(BJ)": 1.8, "optB88-vdW": 2.46, "rev-vdW-DF2": 1.93, "ωB97M-V": 2.3}, "agreement": "The slab's 5 methods with dispersion agree on the sign, and span 0.66 eV, or 28% of r²SCAN+rVV10's value."}, {"quantity": "desorption energy of the by-product, which includes the surface's relaxation afterwards, with no barrier searched for", "eV": {"r²SCAN+rVV10": 0.66, "HSE06-D3(BJ)": 0.29, "optB88-vdW": 0.77, "rev-vdW-DF2": 0.32, "ωB97M-V": 0.55}, "agreement": "The slab's 5 methods with dispersion agree on the sign, and span 0.48 eV, or 73% of r²SCAN+rVV10's value."}], "states": [{"state": "the path's start", "is": "a minimum", "energy_eV": 0.2, "lengths_Å": {"H149–O106": 2.6, "H148–Al75": 3.62, "H148–H149": 0.74, "O106–Al75": 1.82}}, {"state": "the saddle", "is": "a saddle", "energy_eV": 1.7, "lengths_Å": {"H149–O106": 1.21, "H148–Al75": 1.67, "H148–H149": 0.97, "O106–Al75": 3.16}, "angles_deg": {"H148–H149–O106": 170, "Al75–O106–H149": 28, "H149–H148–Al75": 108, "O106–Al75–H148": 40}, "imaginary_wavenumber_per_cm": 140, "bonded_neighbours_Å": {"Al75": "H148 1.67, O90 1.77, O77 1.81, O138 1.87, O79 1.91", "O106": "H149 1.21, C107 1.28", "H148": "H149 0.97, Al75 1.67", "H149": "H148 0.97, O106 1.21"}, "bader_charges_e": {"Al75": 2.56, "O106": -1.17, "H148": -0.57, "H149": 0.47}, "gap_eV": {"r²SCAN+rVV10": 2.76, "HSE06-D3(BJ)": 3.61}, "dipole_e_Å": -0.8}, {"state": "the path's end", "is": "a minimum", "energy_eV": 1.68, "lengths_Å": {"H149–O106": 1.08, "H148–Al75": 1.63, "H148–H149": 1.13, "O106–Al75": 3.34}, "bonded_neighbours_Å": {"Al75": "H148 1.63, O90 1.77, O77 1.82, O138 1.88, O79 1.94", "O106": "H149 1.08, C107 1.29", "H148": "Al75 1.63", "H149": "O106 1.08"}, "bader_charges_e": {"Al75": 2.55, "O106": -1.18, "H148": -0.66, "H149": 0.56}, "gap_eV": {"r²SCAN+rVV10": 2.81, "HSE06-D3(BJ)": 3.67}, "dipole_e_Å": -0.77}, {"state": "the surface after the step", "is": "a minimum", "lengths_Å": {"H148–Al75": 1.59}, "bonded_neighbours_Å": {"Al75": "H148 1.59, O90 1.79, O77 1.87, O138 1.96, O79 2.00", "H148": "Al75 1.59"}, "bader_charges_e": {"Al75": 2.52, "H148": -0.76}, "gap_eV": {"r²SCAN+rVV10": 3.08, "HSE06-D3(BJ)": 4.05}, "band_edges_from_the_vacuum_eV": {"r²SCAN+rVV10": {"highest_filled": -7.15, "lowest_empty": -4.07}, "HSE06-D3(BJ)": {"highest_filled": -7.77, "lowest_empty": -3.72}}, "dipole_e_Å": -0.77}, {"state": "the leaving gas", "is": "a molecule of C₅H₂O₂F₆", "lengths_Å": {"H149–O106": 1.02}, "bonded_neighbours_Å": {"O106": "H149 1.02, C107 1.30", "H149": "O106 1.02"}, "bader_charges_e": {"O106": -1.16, "H149": 0.65}, "homo_lumo_gap_eV": {"r²SCAN+rVV10": 3.72, "HSE06-D3(BJ)": 4.62}}], "vibrations_at_its_top": {"method": "r²SCAN+rVV10, harmonic, with imaginary wavenumbers written as negative", "moving_atoms": "C5H5F6O2", "zero_point_energy_less_the_reactants_eV": 0.17, "wavenumbers_per_cm": [3376, 3190, 3089, 1989, 1700, 1683, 1587, 1538, 1322, 1272, 1230, 1209, 1189, 1184, 1175, 1169, 1126, 1121, 1117, 1061, 931, 832, 816, 777, 746, 740, 728, 718, 692, 658, 582, 574, 523, 521, 506, 436, 390, 340, 321, 296, 254, 229, 222, 140, 105, 94, 86, 73, 65, 59, 50, 47, 40, -18]}, "positions_Å": {"the saddle": "Al75 9.26 2.57 15.69; O77 9.22 0.93 14.91; O79 10.57 2.91 14.34; O90 8.72 4.20 15.32; O106 11.42 4.15 17.38; C107 12.24 3.98 18.34; C108 13.16 2.98 18.56; C109 13.55 1.93 17.68; O110 13.04 1.50 16.64; C111 14.89 1.31 18.14; F112 14.80 0.75 19.35; F113 15.83 2.27 18.21; F114 15.32 0.38 17.29; C115 12.15 5.09 19.40; F116 11.62 6.19 18.88; F117 11.34 4.68 20.40; F118 13.33 5.40 19.94; H119 13.76 3.09 19.45; O138 8.00 2.23 17.03; H148 10.46 2.29 16.83; H149 10.92 3.12 16.99", "the surface after the step": "Al75 9.25 2.57 15.81; O77 9.30 0.93 14.93; O79 10.60 2.92 14.37; O90 8.71 4.21 15.33; O138 7.50 2.04 16.51; H148 10.10 2.50 17.15"}}], "rates": {"about": "Rates are by transition-state theory, from each named method's energies on r²SCAN+rVV10's structures, with a value for each temperature. The spread is the range of the methods' logarithms. rev-vdW-DF2 and optB88-vdW are close kin, so their agreement shows little. Gases are ideal, with their translation, rigid rotation, symmetry number and spin. Calculated vibrations are r²SCAN+rVV10's harmonic ones, of the whole molecule and of the surface's light atoms that it engages. A small imaginary one counts as real, and any under 50 cm⁻¹ is raised to that. Every site is taken to cover 0.2 nm², to match the calculated one, to ignore its neighbours and to trap each molecule that strikes it while it's empty. Desorption follows from that by detailed balance. “At once” marks a constant over kT/h, about 10¹³ s⁻¹, where this theory fails and no spread is given. A reaction's rate is how fast an unreacted site is converted for good, if that were its only reaction. A layer's group that leaves as a molecule counts as lost only once it's in the gas. The rate includes the wait for a molecule, so it can't exceed the collisions, and methods that all reach that limit may still differ on the barrier. Tunnelling, other conformers and a weakly bound molecule's free gliding are left out, so the spread isn't the whole error. These are single steps on an ideal face, and not rates of growth.", "celsius": [150, 250, 350, 450], "gas_pressure_Pa": 10, "log10_collisions_with_a_site_per_second": [5.3, 5.2, 5.2, 5.1], "reactions": [{"equation": "C₅HF₆O₂* + H₂ → Hhfac + H*", "vibrations": "calculated", "log10_reverse_rate_constant_per_second": {"r²SCAN+rVV10": [12.6, 12.6, 12.6, 12.6], "rev-vdW-DF2": [12.1, 12.2, 12.2, 12.3], "optB88-vdW": [12.3, 12.4, 12.4, 12.4], "HSE06-D3(BJ)": [11.8, 11.9, 12.0, 12.1], "ωB97M-V": [12.0, 12.1, 12.2, 12.2], "spread": [0.8, 0.7, 0.6, 0.5]}, "desorption_of_its_by_product": {"log10_prefactor_per_second_at_250_C": 17.9, "arrhenius_activation_energy_eV_at_250_C": {"r²SCAN+rVV10": 0.57, "optB88-vdW": 0.68}, "log10_rate_constant_per_second": {"r²SCAN+rVV10": [11.2, 12.5, "at once", "at once"], "rev-vdW-DF2": ["at once", "at once", "at once", "at once"], "optB88-vdW": [9.8, 11.4, 12.4, 13.2], "HSE06-D3(BJ)": ["at once", "at once", "at once", "at once"], "ωB97M-V": [12.5, "at once", "at once", "at once"]}}, "log10_chance_that_a_colliding_molecule_reacts_before_it_leaves": {"r²SCAN+rVV10": [-25.4, -20.2, -17.1, -15.0], "rev-vdW-DF2": [-23.6, -19.5, -16.8, -14.8], "optB88-vdW": [-26.8, -21.1, -17.6, -15.3], "HSE06-D3(BJ)": [-22.7, -18.8, -16.2, -14.2], "ωB97M-V": [-25.5, -21.0, -18.0, -15.8], "spread": [4.1, 2.3, 1.8, 1.6]}, "log10_rate_per_site_per_second": {"r²SCAN+rVV10": [-20.1, -15.0, -11.9, -9.9], "rev-vdW-DF2": [-18.3, -14.3, -11.6, -9.6], "optB88-vdW": [-21.6, -15.9, -12.4, -10.1], "HSE06-D3(BJ)": [-17.4, -13.6, -11.0, -9.1], "ωB97M-V": [-20.3, -15.8, -12.8, -10.7], "spread": [4.2, 2.3, 1.8, 1.6]}}]}, "notes_on_the_results": {"doubts": ["The layer is crowded, in that its weakest molecule gains 0.9 eV less than a lone one in r²SCAN+rVV10. Any one molecule's loss can relieve that, so a fast loss may only thin the layer.", "No bound state of the whole molecule was found."]}, "run_times": ["r²SCAN+rVV10 relaxation, with the learned potential PET-MAD choosing the steps, 5 runs (134 to 149 atoms): 45 to 730 s each on 16 vCPUs (AMD EPYC, Intel Xeon).", "r²SCAN+rVV10 single point, with a search for lower electronic states, 8 runs (134 to 149 atoms): 48 to 160 s each on 16 vCPUs (AMD EPYC, Intel Xeon).", "r²SCAN+rVV10 relaxation of a molecule in the DFT code, with the learned potential PET-MAD choosing the steps, 2 runs (2 to 15 atoms): 11 to 44 s each on 8 vCPUs (AMD EPYC, Intel Xeon).", "r²SCAN+rVV10 single point of a molecule in the DFT code, with a search for lower electronic states, 2 runs (2 to 15 atoms): 14 to 64 s each on 8 vCPUs (AMD EPYC, Intel Xeon).", "search for the step's paths with the learned potential PET-MAD and D3(BJ) (149 atoms): 3,868 s on 32 vCPUs (Intel Xeon).", "r²SCAN+rVV10 search for saddles and their ends in the DFT code, with the learned potential PET-MAD choosing the steps (149 atoms): 5,495 s on 16 vCPUs (Intel Xeon).", "anneals by molecular dynamics, and relaxations with a learned potential, and not DFT (134 atoms): 64 s on one shared H100.", "rev-vdW-DF2 single point of a molecule in the DFT code, with a search for lower electronic states, 2 runs (2 to 15 atoms): 11 to 45 s each on 8 vCPUs (AMD EPYC, Intel Xeon).", "optB88-vdW single point of a molecule in the DFT code, with a search for lower electronic states, 2 runs (2 to 15 atoms): 9 to 44 s each on 8 vCPUs (AMD EPYC, Intel Xeon).", "HSE06-D3(BJ) single point of a molecule in the DFT code, with a search for lower electronic states (2 atoms): 13 s on 8 vCPUs (AMD EPYC).", "ωB97M-V single point of a molecule in the DFT code, with a search for lower electronic states (2 atoms): 33 s on 8 vCPUs (AMD EPYC).", "HSE06-D3(BJ) single point of a molecule in the DFT code, with a search for lower electronic states (15 atoms): 69 s on 16 vCPUs (Intel Xeon).", "ωB97M-V single point of a molecule in the DFT code, with a search for lower electronic states (15 atoms): 88 s on 16 vCPUs (AMD EPYC).", "rev-vdW-DF2 single point, with a search for lower electronic states (147 atoms): 165 s on 16 vCPUs (Intel Xeon).", "optB88-vdW single point, with a search for lower electronic states (147 atoms): 32 s on 16 vCPUs (AMD EPYC).", "HSE06-D3(BJ) single point, with a search for lower electronic states (147 atoms): 238 s on 16 vCPUs (AMD EPYC).", "ωB97M-V single point, with a search for lower electronic states (147 atoms): 33 s on one H100.", "rev-vdW-DF2 single points on 4 structures in the DFT code, with a search for lower electronic states (149 atoms): 157 s on 16 vCPUs (AMD EPYC).", "optB88-vdW single points on 4 structures in the DFT code, with a search for lower electronic states (149 atoms): 191 s on 16 vCPUs (AMD EPYC).", "HSE06-D3(BJ) single points on 4 structures in the DFT code, with a search for lower electronic states (149 atoms): 702 s on 16 vCPUs (AMD EPYC).", "ωB97M-V single points on 4 structures in the DFT code, with a search for lower electronic states (149 atoms): 2,641 s on 16 vCPUs (AMD EPYC).", "r²SCAN+rVV10 force constants by finite differences in the DFT code, 10 runs (134 to 149 atoms): 56 to 2,197 s each on 16 vCPUs (AMD EPYC, Intel Xeon).", "r²SCAN+rVV10 force constants by finite differences in the DFT code, 2 runs (2 to 15 atoms): 23 to 2,076 s each on 8 vCPUs (AMD EPYC, Intel Xeon)."]}